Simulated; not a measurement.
{"formula": "Ca6Mg23", "space_group": "Fm-3m", "property": "plasma frequency and Fermi velocity", "method": {"name": "r²SCAN", "program": "The DFT code and BoltzTraP2 26.3.1", "known_error": "In our tests on 28 metals, its plasma frequencies missed the measured ones by 13% in the median and were mostly too high, most of all in the magnets Fe and FeSn, at 1.7 and 2.6 times the measured."}, "notes": ["BoltzTraP2 interpolated the bands from 1330 irreducible k-points. The sums over the Fermi surface are at 300 K, without spin–orbit coupling. The plasma frequency is Drude's, unscreened. All electrons are taken to have one mean free path λ, which isn't calculated. Correlations that make electrons heavier are left out."], "structure": {"cell": {"a": 14.551}, "sites": [["Ca", "24e", 0.2968, 0, 0], ["Mg", "4a", 0, 0, 0], ["Mg", "24d", 0, 0.25, 0.25], ["Mg", "32f", 0.1209, 0.1209, 0.1209], ["Mg", "32f", 0.3277, 0.3277, 0.3277]], "relaxed_in": "r²SCAN", "starting_structure": "a calculated one from the Alexandria database"}, "values": {"plasma_frequency_eV": 2.95, "rms_fermi_velocity_1e5_m_per_s": 4.0, "resistivity_times_mean_free_path_1e-16_ohm_m2": 24.6}, "ground_state": {"method": "r²SCAN", "program": "dft", "energy_above_hull_meV_per_atom": 6, "magnetic_order": "none"}, "notes_on_the_results": {"notes": ["On their own k-mesh, these sums have 0.55 states per eV and atom at the Fermi level."]}, "run_times": {"this_property": ["r²SCAN single point with band energies, 14 runs (29 atoms, 4×4×4 k-mesh): from 9 s (bands at 10 k-points) to 1.7 min (bands at 665 k-points) on 16 vCPUs (AMD EPYC), summing to 13 min.", "BoltzTraP2, band interpolation and Boltzmann transport, 7 runs (29 atoms, 11 bands): from 3 s (20 irreducible k-points) to 45 s (1,330 irreducible k-points) on 4 vCPUs (AMD EPYC), summing to 78 s.", "Together these used 3.6 vCPU-hours."]}}